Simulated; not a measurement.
{"formula": "MoPd9Au2", "space_group": "P4/mmm", "property": "orbital make-up of the electronic states", "method": {"name": "r²SCAN, with Löwdin's projections of the states", "program": "our DFT code", "known_error": "In our tests on 61 crystals, our DFT code and VASP agreed within 0.05 eV on a centre and 1 point on a share nine times in ten, but another choice of orbitals often changes a share by 10 to 60% of itself, and typically moves a centre by 0.1 eV, or by 0.3 for an early metal's d and 0.7 for a metal's p."}, "notes": ["Our DFT code projects the states on free atoms' orbitals, made orthogonal by Löwdin's method, and our own script averages over energy, so counts and shares are approximate.", "A shell's centre is the mean energy of the middle 80% of its filled states, over all its element's atoms, and its marks are the means around their 10% and 90% points. Its count includes its share of the bonds, so a formally empty shell has one too.", "Energies are from the Fermi level, and states are counted down to −12 eV, or −17 for Mo 4d. A shell may have gaps between its marks, so its centre is a mean and needn't be a level. Weight in a distant band can pull a mark far out, and the centre too.", "Densities of states are of both spins, and are converged to about 5%, except beside narrow peaks and in dips. Those at the Fermi level are averaged over about 0.1 eV, so beside a steep edge they take in its tail.", "The rest of the states lies in shells that aren't named, such as most elements' outer s, or in no orbital, as between the atoms. Most metals' empty p shells aren't projected on, so their neighbours' counts and shares take in part of that weight.", "These states are calculated without spin–orbit coupling, which would split Au 5d."], "caution": "The crystal's structure or ground state is in some doubt; see the notes after the results.", "structure": {"cell": {"a": 3.931, "c": 11.906}, "sites": [["Mo", "1a", 0, 0, 0], ["Pd", "1c", 0.5, 0.5, 0], ["Pd", "2e", 0, 0.5, 0.5], ["Pd", "2h", 0.5, 0.5, 0.3274], ["Pd", "4i", 0, 0.5, 0.1568], ["Au", "2g", 0, 0, 0.332]], "relaxed_in": "r²SCAN", "starting_structure": "a calculated one from the Alexandria database"}, "values": {"filled_shells": {"Mo 4d": {"electrons_per_atom": 4.9, "centre_eV": -3.19, "lower_mark_eV": -5.5, "upper_mark_eV": -0.5}, "Pd 4d": {"electrons_per_atom": 9.3, "centre_eV": -2.68, "lower_mark_eV": -5.1, "upper_mark_eV": -0.6}, "Au 5d": {"electrons_per_atom": 9.7, "centre_eV": -4.01, "lower_mark_eV": -5.4, "upper_mark_eV": -1.3}}, "states_at_the_fermi_level_per_eV_per_atom": 0.94, "mean_states_per_eV_per_atom_in_ranges_from_the_fermi_level": {"−1.5 to 0 eV": 1.45, "−0.3 to 0 eV": 1.31, "0 to 0.3 eV": 0.7, "0 to 1.5 eV": 0.59}, "shares_at_the_fermi_level_percent": {"Pd 4d": 68, "Mo 4d": 16, "Au 5d": 6, "the rest": 10}, "states_at_the_fermi_level_per_eV_per_atom_of_its_element": {"Mo 4d": 1.81, "Pd 4d": 0.86, "Au 5d": 0.32}}, "ground_state": {"method": "r²SCAN", "program": "our DFT code", "energy_above_hull_meV_per_atom": 25, "magnetic_order": "antiferromagnetic", "kind_of_order_is_decided_in_this_method": false}, "notes_on_the_results": {"notes": ["Within 1.5 eV of the Fermi level the density of states, per eV and atom and averaged over about 0.1 eV, is highest (1.78) at the lower end of that range. Within 1.5 eV of the Fermi level it is lowest (0.36) at the upper end of that range.", "The remaining notes are on the crystal's structure and ground state.", "The magnetic order is undecided, since the lowest states are too close to rank with confidence. DFT often gives a metal weak moments that the real one lacks, so this one's may not be real."]}, "run_times": {"this_property": ["Our DFT code, r²SCAN single point with density of states (24 atoms, 7×7×7 k-mesh, 12×12×12 k-mesh for the density of states, spin-polarised): 4.3 min on 16 vCPUs (AMD EPYC)."]}}